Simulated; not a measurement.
{"formula": "ZnS", "space_group": "P6_3mc", "property": "pair of antisites", "of": {"defect": "S and Zn on each other's sites", "charge": 0}, "method": {"name": "r²SCAN supercell, relaxed in a fixed cell", "program": "dft", "known_error": "It wasn't checked against measurement; in seven tests a larger cell changed it by up to 0.34 eV, and may change it by more where the two atoms aren't neighbours or leave their sites."}, "notes": ["Two nearby atoms of unlike elements, from among S and Zn, were exchanged in a supercell of 72 atoms that repeats every 11.4 Å, and all atoms were relaxed in the fixed cell.", "Only the neutral defect was calculated, though in a crystal with a gap a charged one may cost less.", "An element's sites are numbered in the order in which the structure lists them.", "The remaining notes are on the crystal's structure and ground state.", "The gap in r²SCAN is typically 20 to 30% too narrow, by our tests."], "values": {"energy_to_exchange_two_nearby_atoms_eV": 7.55}, "structure": {"cell": {"a": 3.809, "c": 12.466}, "sites": [["Zn", "2a", 0, 0, 0], ["Zn", "2b", "1/3", "2/3", 0.2499], ["S", "2a", 0, 0, 0.1871], ["S", "2b", "1/3", "2/3", 0.4375]], "relaxed_in": "r²SCAN", "starting_structure": "a measured one from the Crystallography Open Database"}, "ground_state": {"method": "r²SCAN", "program": "dft", "energy_above_hull_meV_per_atom": 0, "magnetic_order": "none"}, "notes_on_the_results": {"notes": ["The cheapest pair that stays exchanged is S1–Zn1 (2.33 Å), whose exchange takes 7.55 eV.", "The mean distance to the atoms that were nearest to each site goes from 2.33 to 2.46 Å with Zn on S1's site (1 S and 3 Zn, which end at 2.16 to 2.55 Å) and from 2.33 to 2.50 Å with S on Zn1's site (1 Zn and 3 S, which end at 2.16 to 2.61 Å).", "The exchanged atoms' moments: S +0.4 μB, against +0.0 on its own site. Each is counted in a sphere whose size follows the atom's shortest bond, so part of a change can come from that. It has a moment of 2.00 μB. The crystal's gap in r²SCAN is 2.74 eV, and the swap leaves 4.0 electrons in it, about 0.9 eV above the valence band (from 0.1 to 1.3 eV in this cell), and 4.0 empty states in it, about 2.2 eV above the valence band (from 1.8 to 2.7 eV in this cell).", "A learned potential (PET-OMat) gave DFT its first guesses, and looked for other minima only for other pairs. Also relaxed: S2–Zn2 (2.34 Å), 0.10 eV higher; S1–Zn2 (4.47 Å) from its first guess, 0.88 eV higher; S2–Zn1 (4.47 Å), 0.95 eV higher; S1–Zn2 (4.47 Å) from a pushed guess, 0.97 eV higher. S1–Zn2 (2.33 Å) and S2–Zn1 (2.33 Å) don't count, since on relaxing one of the two atoms goes back to its own site. The relaxation kept any symmetry that the pair has, which may be all that stops its atoms from going back."]}, "run_times": {"this_property": ["The learned potential PET-OMat, relaxations of a supercell with an antisite pair, 2 runs (72 atoms): 71 s (4 defect positions) and 88 s (2 defect positions) on 16 vCPUs (AMD EPYC).", "r²SCAN relaxation in a fixed cell, 12 runs (72 atoms, 2×2×2 k-mesh): from 25 s (4 steps) to 3.6 min (21 steps) on 16 vCPUs, summing to 12 min.", "r²SCAN single point, 25 runs (72 atoms): from 24 s (2×2×2 k-mesh, spin-polarised) to 1.7 min (3×3×3 k-mesh, spin-polarised) on 16 vCPUs (AMD EPYC), summing to 20 min.", "r²SCAN single point, 2 runs (8 atoms): 9 s (72 k-points) and 10 s (243 k-points) on 4 vCPUs (AMD EPYC).", "Together these used 9.1 vCPU-hours.", "Its runs, timed or not, include those on the perfect crystal."]}}